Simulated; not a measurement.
{"formula": "LiPbCeBr6", "space_group": "P-31c", "property": "band gap", "method": {"name": "HSE06, without phonons or spin–orbit coupling", "program": "dft", "known_error": "We have no test on such magnets, and in our tests on 44 magnetic insulators of 3d metals HSE06 missed the measured gap by 0.7 eV on average."}, "notes": ["The least direct gap is taken within one spin.", "Spin–orbit coupling, which is left out, may narrow this gap.", "In our tests on 186 insulators with lead, it took 0.3 eV off the gap in the median, and up to 1.4.", "The remaining notes are on the crystal's structure and ground state.", "r²SCAN+U can choose the wrong magnetic order, or give one to a crystal that really has none."], "caution": "The crystal's structure or ground state is in some doubt; see the notes after the results.", "structure": {"cell": {"a": 7.216, "c": 13.245}, "sites": [["Li", "2c", "1/3", "2/3", 0.25], ["Pb", "2b", 0, 0, 0], ["Ce", "2d", "2/3", "1/3", 0.25], ["Br", "12i", 0.0163, 0.3581, 0.1285]], "relaxed_in": "r²SCAN+U (U = 1 eV on Ce)", "starting_structure": "a calculated one from the Alexandria database"}, "values": {"band_gap_eV": 4.22, "gap_type": "between opposite spins", "valence_top_at": "Γ", "conduction_bottom_at": "M", "least_direct_gap_eV": 4.39, "least_direct_gap_at": "Γ", "band_gap_with_spin_orbit_eV": null, "sizes_of_the_largest_moments_within_atomic_spheres_μB": {"Ce": 0.99}}, "ground_state": {"method": "r²SCAN+U", "program": "dft", "energy_above_hull_meV_per_atom": 32, "band_gap_eV": 2.11, "band_gap_with_spin_orbit_eV": 1.97, "magnetic_order": "ferromagnetic", "kind_of_order_is_decided_in_this_method": false}, "notes_on_the_results": {"notes": ["The valence top is in the minority spin, and the conduction bottom in the other.", "HSE06 with spin–orbit coupling isn't set up here for magnets. The change that the coupling makes in r²SCAN+U would leave a gap of 4.08 eV, but what it does to this partly filled shell there needn't hold in HSE06.", "The remaining notes are on the crystal's structure and ground state.", "The magnetic order is undecided, since the lowest states are too close to rank with confidence. The spins lie 7.2 Å or more apart and hardly couple, so they would be paramagnetic at all but the lowest temperatures."]}, "run_times": {"this_property": ["HSE06 single point with band energies (18 atoms, 18 k-points, bands at 2 k-points, spin-polarised): 9.0 min on 16 vCPUs (Intel Xeon)."]}}